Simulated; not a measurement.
{"formula": "Pb2HoAl3O8", "space_group": "Pn-3m", "property": "elastic stiffness", "method": {"name": "r²SCAN, from the stresses under strains of about 1% with the atoms relaxed, at 0 K", "program": "our DFT code", "known_error": "In our tests of r²SCAN on semiconductors and insulators without moments, the bulk modulus was typically 6% from the measured one (167 crystals), and the shear modulus 4%, mostly too high (57)."}, "notes": ["The constants are the independent ones, in Voigt's notation.", "The first three moduli are a polycrystal's, as Hill's means of Reuss's and Voigt's bounds, and they give the sound speeds and the Debye temperature. The hydrostatic bulk modulus is a single crystal's, in the limit of zero pressure. The minimum conductivity is Cahill's estimate of what vibrations alone would carry in the same solid fully disordered, at high temperature, and isn't the crystal's.", "An elastically stable crystal can still have unstable vibrations.", "With 4f held in the core, any softening from those electrons' order or their response to a strain is left out. In our tests on 19 such crystals of trivalent lanthanides, eight of them elements, the bulk modulus was typically 4% from the measured one.", "The values leave out spin–orbit coupling.", "The remaining notes are on the crystal's structure and ground state.", "Ho is calculated as trivalent, with its 4f electrons held in the core, so their moment and levels are left out. Its PAW file is pslibrary's, regenerated with an added f projector that was set by agreement with VASP.", "The gap in r²SCAN is usually too narrow, but the 4f levels that are left out, above all Pr's and Tb's, can really lie inside a wide gap, and make the real one narrower still.", "With spin–orbit coupling a gap in r²SCAN is usually too narrow, so it needn't be nearer the real one than the gap without.", "The ground state's values with spin–orbit coupling are our DFT code's without it, plus the changes that VASP finds in r²SCAN, since our DFT code can't add it with our PAW files that hold 4f electrons in the core."], "caution": "The crystal's structure or ground state is in some doubt; see the notes after the results.", "structure": {"origin_choice": 2, "cell": {"a": 9.429}, "sites": [["Pb", "8e", 0.3841, 0.3841, 0.3841], ["Ho", "4b", 0, 0, 0], ["Al", "12f", 0.5, 0.25, 0.75], ["O", "8e", 0.1375, 0.1375, 0.1375], ["O", "24k", 0.0908, 0.0908, 0.7654]], "relaxed_in": "r²SCAN", "starting_structure": "a measured one from the Crystallography Open Database"}, "values": {"bulk_modulus_GPa": 110, "shear_modulus_GPa": 52.7, "young_modulus_GPa": 136, "poisson_ratio": 0.29, "elastically_stable": true, "elastic_constants_GPa": {"C11": 156, "C12": 86.5, "C44": 69.8}, "density_g_per_cm3": 6.25, "hydrostatic_bulk_modulus_GPa": 110, "bulk_modulus_bounds_GPa": [110, 110], "shear_modulus_bounds_GPa": [49.7, 55.8], "universal_anisotropy_index": 0.61, "bulk_over_shear_modulus": 2.08, "young_moduli_along_x_y_z_GPa": [94.2, 94.2, 94.2], "linear_compressibilities_along_x_y_z_per_TPa": [3.04, 3.04, 3.04], "longitudinal_sound_speed_km_per_s": 5.37, "transverse_sound_speed_km_per_s": 2.91, "mean_sound_speed_km_per_s": 3.24, "debye_temperature_K": 392, "minimum_lattice_thermal_conductivity_W_per_m_K": 1.0}, "ground_state": {"method": "r²SCAN", "program": "our DFT code", "energy_above_hull_meV_per_atom": 43, "magnetic_order_without_4f_moments": "none"}, "notes_on_the_results": {"notes": ["The remaining notes are on the crystal's structure and ground state.", "The ground state's band edges weren't searched for again with spin–orbit coupling, so its gap with that may be too wide."]}, "run_times": {"this_property": ["Our DFT code, r²SCAN relaxation in a fixed cell for the elastic constants, 3 runs (56 atoms, 3×3×3 k-mesh): from 12 s (1 step) to 48 s (6 steps) on 16 vCPUs (AMD EPYC), summing to 1.7 min."]}}